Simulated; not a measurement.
{"formula": "La10Bi3Sb3", "space_group": "P-62m", "property": "a calculation that gave no result", "of": {"calculation": "the spins' linear response", "settings": {"transition": "Curie", "functional": "r2SCAN"}}, "method": {"name": "the spins' linear response, for the crystal as relaxed in r²SCAN+rVV10", "program": "dft"}, "caution": "The crystal's structure or ground state is in some doubt; see the notes after the results.", "structure": {"cell": {"a": 9.614, "c": 6.67}, "sites": [["La", "3f", 0.2545, 0, 0], ["La", "3g", 0.7471, 0, 0.5], ["La", "4h", "1/3", "2/3", 0.2561], ["Bi", "3f", 0.6155, 0, 0], ["Sb", "3g", 0.3832, 0, 0.5]], "relaxed_in": "r²SCAN+rVV10", "starting_structure": "a calculated one from the Alexandria database"}, "ground_state": {"method": "r²SCAN+rVV10", "program": "dft", "energy_above_hull_meV_per_atom": 16, "magnetic_order": "ferromagnetic", "kind_of_order_is_decided_in_this_method": false}, "notes_on_the_results": {"notes": ["The calculation in r²SCAN gave no ordering temperature. The order doesn't hold on the finer mesh, since some of its spins turn over, so there are no values.", "The remaining notes are on the crystal's structure and ground state.", "The magnetic order is undecided, since the lowest states are too close to rank with confidence. DFT often gives a metal weak moments that the real one lacks, so this one's may not be real."]}, "run_times": {"this_calculation": ["r²SCAN single point (16 atoms, 36 k-points, spin-polarised, light settings): 61 s on 4 vCPUs (AMD EPYC).", "r²SCAN single point with exchange couplings (16 atoms, 200 k-points, spin-polarised): 36 min on 16 vCPUs (AMD EPYC).", "Together these used 9.6 vCPU-hours."]}}